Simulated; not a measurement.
{"formula": "CsCuBrF2", "space_group": "Cmcm", "property": "magnetic ground state among collinear orders", "method": {"name": "r²SCAN", "program": "dft", "known_error": "On insulators without a U in our tests, it told rightly whether a magnet has a net moment or is an antiferromagnet in 124 of 135, missed measured ordered moments by 0.4 μB on average, and gave an order to 9 of 22 that really have none. Its competing phases and elements may have used any of our builds. Put on one zero, their energies agreed within 0.13 meV per atom in nine of ten, but about one magnetic run in fifty ended in another state."}, "notes": ["The moments are spins alone, and a site's is that within a sphere whose radius is about 0.4 of its atom's shortest bond."], "caution": "Some of these results are doubtful; see the notes after them.", "structure": {"cell": {"a": 4.006, "b": 13.894, "c": 7.802}, "sites": [["Cs", "4c", 0, 0.2679, 0.25], ["Cu", "4a", 0, 0, 0], ["Br", "4c", 0, 0.5287, 0.25], ["F", "8f", 0, 0.1282, 0.5388]], "relaxed_in": "r²SCAN", "starting_structure": "a calculated one from the Alexandria database"}, "values": {"magnetic_order": "antiferromagnetic", "kind_of_order_is_decided_in_this_method": true, "net_moment_μB_per_formula_unit": 0.0, "site_moments_μB": {"Cu": [0.62, -0.62], "F": [0.05, -0.05]}, "list_of_orders": [{"order": "the ground state's order (spins opposed in all of the Cu–Cu pairs at 3.91 Å, none at 4.00 Å, all at 5.59 Å and none at 7.24 Å)", "energy_meV_per_magnetic_atom": -24}, {"order": "spins opposed in all of the Cu–Cu pairs at 3.91 Å, none at 4.00 Å, all at 5.59 Å and all at 7.24 Å", "energy_meV_per_magnetic_atom": -24}, {"order": "spins opposed in none of the Cu–Cu pairs at 3.91 Å, all at 4.00 Å, all at 5.59 Å and half at 7.24 Å", "energy_meV_per_magnetic_atom": -23}, {"order": "spins opposed in half of the Cu–Cu pairs at 3.91 Å, none at 4.00 Å, half at 5.59 Å and none at 7.24 Å", "energy_meV_per_magnetic_atom": -14.8}, {"order": "parallel spins", "energy_meV_per_magnetic_atom": 0}]}, "ground_state": {"method": "r²SCAN", "program": "dft", "energy_above_hull_meV_per_atom": 53}, "notes_on_the_results": {"notes": ["By their coarse meshes of k-points, the list's energies can be several meV off.", "Spins are opposed in all of the Cu–Cu pairs at 3.90 Å and in none at 4.01 Å. The spins form alternating (001) layers, 3.9 Å apart. The pairs that Br bridges at over 140° are Cu–Br–Cu at 5.59 Å (164°), all opposed.", "This is the lowest state found from ten collinear starts. The list's distances and energies, per Cu, are from rougher runs with fewer k-points, on the structure relaxed from parallel spins. With the two compared states relaxed and with the full k-points, this state lies 27 meV per Cu below parallel spins. The list leaves out further states, from −14.8 up. In the list, the state at 0 is a metal.", "Without a U, the gap in r²SCAN of a compound with moments on an open d shell can be several times too narrow."]}}